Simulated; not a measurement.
{"title": "Pd dissolved in β-Ta", "series": ["Guests in β-Ta, between the sites", "Guests in β-Ta, on the host's site", "Pd in elemental metals, between the sites", "Pd in elemental metals, on the host's site"], "method": "Plane-wave PAW DFT in our DFT code, in a neutral periodic cell of the ideal crystal, of fixed size, at 0 K, with no zero-point energy or spin–orbit coupling. The learned potential PET-OMat-S 1.0 proposed starting structures, and gives none of the values. r²SCAN relaxed them with quicker settings: a 2×2×2 k-mesh, a smearing of 0.2 eV, coarser grids, larger cores for a host's late metals, and plane waves that fade out around 390 eV. r²SCAN's energies are single points at those structures, on a 5×5×5 mesh (interpolated from a coarser one) with that cutoff at 390 eV and a search for lower electronic and magnetic states, and are extrapolated from a smearing of 0.1 eV to none. PBEsol, RPBE and optB86b-vdW gave single points on the coarse mesh, with spin only where r²SCAN has moments and with those structures stretched to each one's own lattice, and take r²SCAN's correction for the mesh. As a second code, VASP repeated r²SCAN's single points on the coarse mesh, at 600 eV and with its own PAW datasets, and takes the same correction. It's left out where its run seems to have lost the guest's moment, or didn't converge. Tantalum has 13 valence electrons.", "definitions": "A solution energy is that of putting one guest atom in the crystal, and is positive where that costs energy. The guest comes from face-centred cubic Pd. A removed host atom joins the host. A relaxation volume is by how much the defect would swell the crystal at a fixed shape (which the bulk modulus also assumes), from the cell's pressure. The strain energy is roughly what that swelling would take off the solution energy, and hasn't been taken off. A route's highest saddle includes the making of any vacancy, and so is its activation energy in equilibrium, along its easiest direction. Routes and sites that aren't listed aren't compared, and may be lower.", "known_errors": "These solution energies haven't been checked against measurements. Fast diffusers' activation energies in Ti and Zr were on average 24% off the measured ones. That misses our mark for the values. In tests, a final mesh 1.6 times as dense moved 9 solution energies by 0.03 eV on average (0.9% of their size, and 0.06 eV at most). Cells of twice the size moved 15 solution energies by 0.05 eV on average (1.4% of their size, and 0.19 eV at most). VASP in our DFT code's place moved 9 solution energies by 0.01 eV on average (0.3% of their size, and 0.03 eV at most).", "host": {"name": "β-Ta", "structure": "σ type (the β phase)", "space_group": "P4_2/mnm (136)", "r²SCAN lattice constants, Å": [10.209, 10.209, 5.304], "r²SCAN bulk modulus, GPa": 203, "supercell": "120 sites, at least 14.44 Å from their images"}, "sites": {"on the Ta site": {"solution energy, eV": {"r²SCAN": -0.82, "PBEsol": -0.94, "RPBE": -0.77, "optB86b-vdW": -0.88, "r²SCAN in VASP": -0.81}, "agreement": "r²SCAN, PBEsol, RPBE and optB86b-vdW put it from -0.94 to -0.77 eV, a spread of 21% of r²SCAN's value.", "in r²SCAN": {"guest's nearest atoms' distances, Å": {"Ta": [2.66, 2.73, 2.84, 2.84, 2.87, 2.9, 2.96, 2.96, 2.97, 2.97, 3.14, 3.14]}, "guest's Bader charge, e": -1.56, "guest's Bader volume, Å³": 20.2, "guest's moment, μB": 0.0, "relaxation volume, Å³": -5.1, "those distances in the perfect crystal, Å": {"Ta": [2.75, 2.79, 2.86, 2.89, 2.9, 2.9, 2.95, 2.95, 2.98, 2.98, 3.12, 3.12]}, "guest's distance from the site, Å": 0.04, "largest move of a host atom, Å": 0.08, "strain energy of the fixed cell, eV": 0.01, "atoms around the guest (x y z from it, Å)": "Ta 0.67 -2.57 0.00; Ta -1.94 -1.91 0.00; Ta 0.32 1.14 -2.58; Ta 0.32 1.14 2.58; Ta -0.61 2.81 0.00; Ta 1.97 2.12 0.00; Ta -2.57 0.67 -1.30; Ta -2.57 0.67 1.30; Ta 2.56 -0.73 -1.31; Ta 2.56 -0.73 1.31; Ta -0.39 -1.56 2.70; Ta -0.39 -1.56 -2.70", "each Wyckoff site's energy over the lowest, with the quicker settings, eV": [["2a", 0.3], ["4f", 1.36], ["8i", 0.72], ["8i", 0.0], ["8j", 1.0]]}}, "added, as an interstitial": {"solution energy, eV": {"r²SCAN": 2.51, "PBEsol": 2.45, "RPBE": 2.44, "optB86b-vdW": 2.41, "r²SCAN in VASP": 2.47}, "agreement": "r²SCAN, PBEsol, RPBE and optB86b-vdW put it from 2.41 to 2.51 eV, a spread of 4% of r²SCAN's value.", "in r²SCAN": {"form": "The guest lies off the sites, 1.91 Å from the nearest.", "guest's nearest atoms' distances, Å": {"Ta": [2.41, 2.41, 2.47, 2.47, 2.91, 2.94]}, "guest's Bader charge, e": -1.43, "guest's Bader volume, Å³": 19.1, "guest's moment, μB": 0.0, "relaxation volume, Å³": 19.6, "atoms around the guest (x y z from it, Å)": "Ta -2.40 0.27 0.02; Ta 0.27 -2.40 0.02; Ta 1.39 1.39 1.50; Ta 1.40 1.40 -1.49; Ta -0.87 -0.87 -2.64; Ta -0.87 -0.87 2.67; Ta -1.22 2.93 0.01; Ta 2.93 -1.22 0.01; Ta -1.52 1.77 -2.61; Ta 1.77 -1.52 -2.61", "strain energy of the fixed cell, eV": 0.11}}}, "compared": {"lowest of these sites": {"r²SCAN": "Ta site", "PBEsol": "Ta site", "RPBE": "Ta site", "optB86b-vdW": "Ta site", "r²SCAN in VASP": "Ta site"}, "each route's highest saddle over the guest on its lowest site, eV": {"as an interstitial": {"r²SCAN": 4.57, "PBEsol": 4.49, "RPBE": 4.32, "optB86b-vdW": 4.38, "r²SCAN in VASP": 4.52}}}, "run_times": ["r²SCAN relaxation of the perfect supercell, in our DFT code (120 atoms): 214 s on 16 vCPUs (AMD EPYC).", "r²SCAN single points at the full cutoff, on the fine mesh with a search for lower electronic states, and on the coarse mesh, in our DFT code (120 atoms): 1,332 s on 16 vCPUs (Intel Xeon).", "single points in PBEsol, RPBE, optB86b-vdW, in our DFT code (120 atoms): 271 s on 8 vCPUs (AMD EPYC).", "relaxations of a reference crystal or molecule in each functional, in our DFT code, 6 runs (1 to 30 atoms): 5 to 141 s each on 8 vCPUs (AMD EPYC, Intel Xeon).", "a search for single sites' forms with the learned potential PET-OMat-S 1.0, which only proposes structures (120 atoms): 210 s on 4 vCPUs (AMD EPYC).", "r²SCAN relaxations of one site, in our DFT code (120 atoms): 1,359 s on 8 vCPUs (AMD EPYC 9755).", "r²SCAN single points at the full cutoff, on the fine mesh with a search for lower electronic states, and on the coarse mesh, in our DFT code, 8 runs (120 to 121 atoms): 40 to 54 s each on one H100.", "single points in PBEsol, RPBE, optB86b-vdW, in our DFT code, 2 runs (120 to 121 atoms): 21 to 60 s each on one H100.", "a search for forms and paths with the learned potential PET-OMat-S 1.0, which only proposes structures (121 atoms): 1,205 s on 8 vCPUs (Intel Xeon).", "a stretch of the search for the lowest path, which is many r²SCAN relaxations and elastic bands, in our DFT code (121 atoms): 750 s on one H100."]}